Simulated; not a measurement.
{"property": "adsorption energy", "adsorbate": "Hacac", "adsorbate_name": "acetylacetone (enol)", "adsorbate_formula": "C5H8O2", "surface": "bare C54-TiSi₂(001)", "series": ["Adsorption of the β-diketones on bare C54-TiSi₂(001), changing the end groups", "Adsorption of Hacac on bare silicides and aluminides, changing the compound"], "definition": "The energy of the slab with one adsorbate, less those of the relaxed clean slab and the free adsorbate, so that a negative one means binding. It has no zero-point, thermal or spin–orbit term.", "method": "Plane-wave PAW DFT, with a dipole correction and Gaussian smearing of 0.2 eV, extrapolated to none. r²SCAN+rVV10 relaxed the slabs at a cutoff of 570 eV with a shifted 2×2 mesh, and their energies are single points with a Γ-centred 3×3 mesh. rev-vdW-DF2, vdW-DF2 and optB88-vdW each relaxed the lowest structure and its references again, with no search of its own (so a looser form may be lower in it) and with the slab scaled to its own lattice, at 510 eV (570 for vdW-DF2 and optB88-vdW). The free adsorbate is in a box, at Γ with 0.01 eV of smearing, relaxed from a conformer that the learned potential OrbMol chose. The DFT code's cutoffs are the middle of a smooth edge, and its single points have its search for lower electronic states. The slab's runs have no spin.", "slab": "The slab was cut from the bulk crystal, with 4 atomic layers. The lowest 2 are held at the bulk's places. Its cell has 32 Ti and 64 Si, and one adsorbate on one side, which is 0.64 per nm².", "search": "The learned potential PET-MAD with D3 and another learned potential proposed poses from 240 starts and 48 further moves. DFT took a few steps in 10 trials, and went on to relax 4. The search was for the whole molecule, and didn't look for its reactions, whose products may lie much lower. Starts were put in contact, so a barrier may lie between the gas and a structure here.", "known_errors": "This sort of face wasn't checked against measurements. On others r²SCAN+rVV10 mostly bound small adsorbates too strongly, with mean errors of 23% for atoms, radicals and CO on bare metals, 31% for other molecules there and 41% on bare conducting compounds. Against the RPA on its own structures, on Cu, Ru, Mo and TiN, r²SCAN+rVV10 bound molecules more strongly by 0.42 eV on average (44%, in 38 cases), and atoms and radicals by 0.45 eV (12%, in 17). rev-vdW-DF2 did so by 21% and 13%. In 70 random cases, two searches that were at least as thorough as this one differed by over 0.05 eV in five (by up to 1.2 eV, or about 50%), and in a sixth only one of them found a minimum with the molecule whole. So a lower structure is missed in a few per cent or more. In 25 cases, 1.3 to 2 times the area moved the energy by 0.02 eV on average (1%), and 0.19 at most. On ten metallic faces two more held layers moved CO's and O's energies by 0.06 eV on average (2%), and by 0.13 at most.", "notes": ["This four-layer slab takes a slight (2×1) distortion, which is calculated and not a measured one.", "The energies here count from a higher, metastable form."], "adsorption_energy_eV": {"r²SCAN+rVV10": -2.44, "rev-vdW-DF2": -2.29, "vdW-DF2": null, "optB88-vdW": -2.41}, "why_null": {"vdW-DF2": "The slab doesn't keep its form in that functional, where atoms of the clean one moved by up to 1.0 Å."}, "agreement": "The 3 functionals agree on the sign. They span 0.15 eV, or 6% of r²SCAN+rVV10's value.", "log10_of_the_desorption_rate_per_s": {"about": "Only an estimate, which takes the binding energy for the barrier. Its prefactor of 1e16 per second is assumed, and could be off by two or three powers of ten. Each 0.1 eV of error in the energy is about another, and r²SCAN+rVV10 mostly binds too strongly, so the true rate is probably higher, and may lie outside the range. A reaction may come first.", "150 °C": {"r²SCAN+rVV10": -13, "range_over_the_functionals": [-13, -11]}, "300 °C": {"r²SCAN+rVV10": -5, "range_over_the_functionals": [-5, -4]}}, "in_r²SCAN+rVV10": {"geometry": {"about": "A bond here is a distance within 0.4 Å of the sum of two covalent radii, or 0.3 Å with H.", "binding": "2 of its O are each bonded to 1 Ti of the surface; 1 of its C is bonded to 1 Si of the surface.", "bonds_to_the_surface": {"adsorbate O (which had bonds to 1 C) to surface Ti": {"ang": [1.87], "bond_index_ICOBI": [0.74]}, "adsorbate O (which had bonds to 1 C and 1 H) to surface Ti": {"ang": [2.15], "bond_index_ICOBI": [0.33]}, "adsorbate C (which had bonds to 2 C and 1 O) to surface Si": {"ang": [2.0], "bond_index_ICOBI": [0.72]}}, "height_of_its_lowest_O_over_the_outermost_Si_and_Ti_ang": 2.0, "its_most_changed_bonds_free_and_adsorbed_ang": {"C–O": [[1.312, 1.542], [1.254, 1.316]], "C–C": [[1.376, 1.485], [1.426, 1.353], [1.486, 1.521], [1.501, 1.497]], "O–H": [[1.036, 0.968]]}, "largest_move_in_the_slab_but_for_H_ang": {"Si": 0.29}, "shortest_distance_to_its_periodic_images_ang": 7.99}, "parts_of_the_energy_eV": {"straining_the_slab": 0.39, "straining_the_adsorbate": 4.86, "joining_the_two_in_those_shapes": -7.69}, "rVV10's_term_within_the_whole_eV": -0.49, "bader_charges_e": {"net_on_the_adsorbate's_atoms": -1.35, "at_its_closest_bonds_before_and_after": {"adsorbate O (which had bonds to 1 C)": [-1.2, -1.25], "adsorbate O (which had bonds to 1 C and 1 H)": [-1.2, -1.13], "surface Ti": [1.23, 1.47], "adsorbate C (which had bonds to 2 C and 1 O)": [0.68, -0.2]}}, "dipole_of_the_free_adsorbate_debye": 3.12, "work_function_clean_and_covered_eV": [3.84, 3.41], "d_band_centre_of_the_clean_site_from_the_fermi_level_eV": {"Ti": 0.96}, "other_relaxed_structures": [{"binding": "2 of its O are each bonded to 1 Ti of the surface; 1 of its C is bonded to 1 Si of the surface. Within the adsorbate 1 O–H bond opened and 1 O–H bond formed.", "closest_bonds": ["adsorbate O (which had bonds to 1 C and 1 H) to surface Ti, 1.86 Å", "adsorbate O (which had bonds to 1 C) to surface Ti, 2.09 Å"], "energy_from_the_same_zero_eV": -2.42}, {"binding": "1 of its O is bonded to 1 Si and 1 Ti of the surface; 1 of its C is bonded to 1 Ti of the surface; 1 of its C is bonded to 1 Si of the surface.", "closest_bonds": ["adsorbate O (which had bonds to 1 C) to surface Ti, 2.26 Å", "adsorbate O (which had bonds to 1 C) to surface Si, 1.84 Å"], "energy_from_the_same_zero_eV": -2.27}, {"binding": "1 of its O is bonded to 1 Ti of the surface; 1 of its C is bonded to 1 Si of the surface; 1 of its C is bonded to 1 Ti of the surface.", "closest_bonds": ["adsorbate O (which had bonds to 1 C) to surface Ti, 1.94 Å", "adsorbate C (which had bonds to 2 C and 1 O) to surface Si, 1.97 Å"], "energy_from_the_same_zero_eV": -2.24}], "structure": {"about": "In Å, from the slab's nearest atom, with z along the outward normal.", "cell_ang": [[12.547, 0.0, 0.0], [-1.763, 12.492, 0.0], [0.0, 0.0, 27.0]], "adsorbate": ["C -0.93 -0.18 4.04", "C -0.24 -0.90 2.92", "O -0.03 -0.14 1.86", "C 0.12 -2.20 3.00", "C 0.81 -3.05 1.99", "C 2.18 -3.47 2.52", "O -0.04 -4.33 1.91", "H -1.89 0.21 3.69", "H -0.33 0.68 4.35", "H -1.10 -0.84 4.90", "H -0.05 -2.68 3.96", "H 2.65 -4.24 1.89", "H 2.82 -2.58 2.58", "H 2.12 -3.90 3.53", "H -0.75 -4.21 2.55"], "nearest_atoms_of_the_slab": ["Ti 0.00 0.00 0.00", "Si 0.89 -2.46 0.08", "Ti -0.81 -4.78 -0.05", "Ti 3.64 -3.21 -0.16", "Si 1.92 -5.51 -0.26", "Si 4.46 -5.67 -0.18", "Si 2.79 -0.73 -0.18", "Si -1.63 -2.29 -0.21", "Si -2.76 0.63 -0.20", "Si -0.88 2.65 -0.12", "Si 1.78 2.12 -0.20", "Si 0.03 -7.44 -0.11", "Si -3.52 -4.32 -0.11"]}}, "as_the_other_functionals_relaxed_it": {"rev-vdW-DF2": {"lattice_longer_by_percent": 0.6, "bond_from_its_O_to_Ti_ang": 1.87}, "optB88-vdW": {"lattice_longer_by_percent": 1.0, "bond_from_its_O_to_Ti_ang": 1.88}}, "orbital_levels_from_the_vacuum_eV": {"about": "An empty level within 1.2 eV of the vacuum is left out.", "r²SCAN+rVV10": {"free_adsorbate": {"highest_filled": -6.14, "lowest_empty": -2.11}}}, "runs_below": "They are those on the slab with its adsorbate, and any that ran out of memory. The references' had like inputs, and are left out with their warnings. The first steps were stopped after six on purpose, which the DFT code can call a failure.", "run_times": ["relaxations with a learned potential, and not DFT (111 atoms): 39 s on one shared H100.", "search for poses with the learned potential PET-MAD-S 1.6.0 and D3 (111 atoms): 1,465 s on 16 vCPUs (AMD EPYC).", "r²SCAN+rVV10 first steps from several poses in the DFT code, 3 runs (111 atoms): 577 to 1,127 s each on 8 vCPUs (AMD EPYC).", "r²SCAN+rVV10 relaxation, 4 runs (111 atoms): 245 to 548 s each on 8 vCPUs (AMD EPYC).", "r²SCAN+rVV10 single point, 4 runs (111 atoms): 309 to 531 s each on 16 vCPUs (AMD EPYC, Intel Xeon).", "rev-vdW-DF2 relaxation (111 atoms): 635 s on 8 vCPUs (AMD EPYC).", "rev-vdW-DF2 single point (111 atoms): 75 s on 16 vCPUs (AMD EPYC).", "vdW-DF2 relaxation (111 atoms): 1,338 s on 8 vCPUs (AMD EPYC).", "vdW-DF2 single point (111 atoms): 122 s on 16 vCPUs (AMD EPYC).", "optB88-vdW relaxation (111 atoms): 642 s on 8 vCPUs (AMD EPYC).", "optB88-vdW single point (111 atoms): 133 s on 16 vCPUs (AMD EPYC)."]}